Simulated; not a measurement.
{"formula": "Ba8As3PBr4", "space_group": "R-3m", "property": "refractive index and optical absorption", "method": {"name": "r²SCAN+rVV10 by independent particles, moved to HSE06's gap, without excitons, local fields, phonons or spin–orbit coupling", "program": "dft", "known_error": "In our tests on 54 crystals with direct gaps over 1.2 eV, it missed the refractive index measured below the gap by 3% on average, while Abbe numbers were about a quarter too high, and absorption near the edge was often only half the measured."}, "notes": ["The onsets share the error of HSE06's gap. In our tests on 150 semiconductors to which it gave 1 to 4 eV, HSE06 missed the measured gap by 0.3 eV on average, and was up to about 1 eV too narrow in ionic ones.", "The remaining notes are on the crystal's structure and ground state.", "The gap in r²SCAN+rVV10 is typically 20 to 30% too narrow, by our tests."], "caution": "Some of these results are doubtful; see the notes after them.", "values": {"refractive_index_at_long_wavelengths": 2.36, "electronic_permittivity": 5.55, "refractive_index_at_589_nm": 2.72, "refractive_index_at_589_nm_by_polarisation": {"across c": 2.73, "along c": 2.7}, "birefringence_at_long_wavelengths": 0.024, "birefringence_at_589_nm": 0.029, "abbe_number": null, "onset_of_direct_absorption_at_1_per_μm_eV": 1.8, "onset_above_band_gap_eV": 0.02, "onset_of_direct_absorption_at_10_per_μm_eV": 2.48, "direct_absorption_at_589_nm_per_μm": 6.8, "efficiency_of_an_ideal_solar_cell_0.5_μm_thick_by_direct_absorption_percent": 26.6}, "structure": {"cell": {"a": 9.477, "c": 23.3}, "sites": [["Ba", "6c", 0, 0, 0.2401], ["Ba", "18h", 0.165, 0.835, 0.5729], ["As", "9d", 0.5, 0, 0.5], ["P", "3b", 0, 0, 0.5], ["Br", "3a", 0, 0, 0], ["Br", "9e", 0.5, 0, 0]], "relaxed_in": "r²SCAN+rVV10", "starting_structure": "a calculated one from the Alexandria database"}, "ground_state": {"method": "r²SCAN+rVV10", "program": "dft", "energy_above_hull_meV_per_atom": 1, "magnetic_order": "none"}, "notes_on_the_results": {"notes": ["Every transition is moved up by 0.44 eV, which makes the least direct gap 1.78 eV, as in HSE06. That is also its band gap. The calculated cell is nearly 4 copies of a smaller one, whose bands it folds together, so the least direct gap here may be an indirect gap of that smaller cell.", "The transition across r²SCAN+rVV10's least direct gap, at Γ in this cell's folded zone, is weak: its Kane energy 2|p|²/m is 0.39 eV, as a mean over polarisations (0.59 across c and 0.00 along c). Several states lie at each end, and the Kane energy is summed over those at one end. The first transition at that point whose mean Kane energy is 1 eV or more lies 0.12 eV higher.", "Some polarisation reaches 1 per μm at 1.78 eV, and at 1.90 eV all of them do, a spread of 0.12 eV. By axis, it is first reached at 1.78 eV across c and 1.90 eV along c.", "Up to 9 eV, the mean ε₂, smoothed by 0.1 eV, has peaks of 4.1 at 2.9 eV, 5.0 at 4.0 eV and 6.6 at 6.6 eV.", "Light of 589 nm lies above the direct gap, so the index there is the real part of a complex one, which we haven't tested and which can change fast with the wavelength. The mean index rises by 0.0063 from 656 to 486 nm, for an Abbe number of 273.0, which doesn't count, since the crystal absorbs at or near those wavelengths.", "Sunlight (AM1.5G) offers 20.3 mA/cm² above the band gap of 1.78 eV, of which a film 500 nm thick on a mirror, with no reflection at its front, absorbs 19.6. With only the radiative loss of a perfect absorber with that gap, a film's efficiency would be 26.6%."]}, "run_times": {"this_property": ["HSE06 single point with band energies (16 atoms, 3×3×3 k-mesh, bands at 3 k-points): 65 s on 16 vCPUs (Intel Xeon).", "r²SCAN+rVV10 single point with independent-particle optics (16 atoms, 3×3×3 k-mesh, 221 bands, k·p interpolation between the k-points): 1.7 min on 4 vCPUs (Intel Xeon).", "r²SCAN+rVV10 single point with independent-particle optics (16 atoms, 3×3×3 k-mesh, 1 k-point for the optics, 68 empty bands): 78 s on 4 vCPUs (Intel Xeon).", "Together these used 29 vCPU-minutes."]}}